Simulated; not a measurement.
{"formula": "Pb5S2I6", "space_group": "C2/m", "property": "relaxed structure and ground state", "method": {"name": "r²SCAN-L", "program": "VASP 6.6.1", "in_general": "The crystal is relaxed with density functional theory in VASP, a plane-wave PAW code, using r²SCAN-L, a meta-GGA functional that takes the density's Laplacian in place of the orbitals' kinetic energy, with spin. DFT starts from a learned potential's guess (PET-MAD or PET-OMat) where that lies near the starting structure, and from the starting structure too where the guess goes far. A few collinear magnetic orders are tried wherever a moment survives, and the relaxation keeps the starting symmetry unless such an order lowers it. All this is at 0 K, for perfectly ordered crystals, without zero-point energy, spin–orbit coupling, a Hubbard U or long-range dispersion forces. VASP gives the energies, forces and stresses, and our own optimiser moves the atoms and the cell, with the stress corrected for the finite cutoff. With moments it converges badly in VASP at these settings. In our tests on 16 small magnets a tenth of its runs failed, and only four crystals had a result after four or more hours on 16 CPUs. Four elements that it doesn't take here converged in it to energies that seem too low by over 0.1 eV per atom, and a compound could do the same.", "caveats": ["Spin–orbit coupling, which is left out, may narrow this gap. In our tests on 186 insulators with lead, pooled over methods from PBE and r²SCAN to hybrids and G₀W₀, it took 0.3 eV off the gap in the median, and up to 1.4.", "In our tests this functional took one or more elements, which it isn't run on, to energies that seem too low by over 0.1 eV per atom. A compound could do the same."]}, "structure": {"cell": {"a": 14.776, "b": 4.496, "c": 14.861, "beta": 98.51}, "sites": [["Pb", "2a", 0, 0, 0], ["Pb", "4i", 0.1301, 0, 0.4622], ["Pb", "4i", 0.215, 0, 0.7571], ["S", "4i", 0.2799, 0, 0.5947], ["I", "4i", 0.1248, 0, 0.2016], ["I", "4i", 0.3683, 0, 0.0669], ["I", "4i", 0.4254, 0, 0.3591]], "relaxed_in": "r²SCAN-L", "starting_structure": "a measured one from the Crystallography Open Database", "before_relaxation": {"space_group": "C2/m", "cell": {"a": 14.338, "b": 4.437, "c": 14.552, "beta": 98.04}, "sites": [["Pb", "2a", 0, 0, 0], ["Pb", "4i", 0.1266, 0, 0.4633], ["Pb", "4i", 0.2164, 0, 0.7606], ["S", "4i", 0.2803, 0, 0.5943], ["I", "4i", 0.1185, 0, 0.2043], ["I", "4i", 0.3637, 0, 0.064], ["I", "4i", 0.4266, 0, 0.3565]]}}, "values": {"volume_Å3_per_atom": 37.56, "density_g_per_cm3": 6.33, "formation_energy_eV_per_atom": -0.732, "band_gap_eV": 2.07, "least_direct_gap_eV": 2.07, "magnetic_order": "none"}, "measured": ["Measured at an unlisted temperature: a = 14.338 Å, b = 4.437 Å, c = 14.552 Å and β = 98.04° (Zeitschrift für Naturforschung B 25, 223, 1970; COD 7222854). The relaxed volume is 6.5% larger. In the measured cell, the relaxed fractional coordinates put every atom within 0.11 Å of its measured place."], "notes_on_the_results": {"notes": ["Relaxed Pb₅S₂I₆: space group C2/m, 13 atoms in the primitive cell, 37.56 Å³ per atom, 6.33 g/cm³", "Neighbours: Pb1 has 6 I (4 at 3.23 and 2 at 3.28 Å) [PbI₆ octahedron]. Pb2 has 3 S (1 at 2.74 and 2 at 2.81 Å) and 5 I (2 at 3.66, 1 at 3.86 and 2 at 3.90 Å). Pb3 has 1 S at 2.73 Å and 6 I (2 at 3.26, 2 at 3.36 and 2 at 3.79 Å). S has 4 Pb (1 at 2.73, 1 at 2.74 and 2 at 2.81 Å). I1 has 4 Pb (2 at 3.26, 1 at 3.28 and 1 at 3.86 Å). I2 has 4 Pb (2 at 3.23 and 2 at 3.79 Å, the nearest two 88° apart). I3 has 6 Pb (2 at 3.36, 2 at 3.66 and 2 at 3.90 Å).", "The strongest bonds, judged by their lengths, form layers, and the shortest contact between those is Pb–I at 3.79 Å.", "Formation energy: −0.732 eV per atom, from fcc Pb (space group Fm-3m), orthorhombic S₈ (space group Fddd) and solid I₂ (space group Cmce).", "Magnetism: no moments survive from a start with parallel spins.", "Band gap (r²SCAN-L): 2.07 eV, direct, at the zone-boundary point k = (1, 0, 0). Spin–orbit coupling, which is left out, may narrow this gap. In our tests on 186 insulators with lead, pooled over methods from PBE and r²SCAN to hybrids and G₀W₀, it took 0.3 eV off the gap in the median, and up to 1.4. Here k is in the reciprocal axes of the conventional cell."]}, "run_times": {"this_calculation": ["VASP, r²SCAN-L single point (13 atoms, 15 k-points, spin-polarised, light settings): 8.7 min on 4 vCPUs (AMD EPYC).", "The learned potential PET-OMat, finite-difference Hessian to precondition DFT's relaxation, 2 runs (13 atoms): 9 to 11 s each on 4 vCPUs (AMD EPYC).", "VASP, r²SCAN-L relaxation, 2 runs (13 atoms): 7.7 min (15 k-points, 4 steps) and 8.8 min (48 k-points, 3 steps) on 16 vCPUs (AMD EPYC).", "VASP, r²SCAN-L single point with band energies (13 atoms, 25 k-points, bands at 73 k-points): 6.3 min on 16 vCPUs (AMD EPYC).", "Together these used 6.7 vCPU-hours."]}}